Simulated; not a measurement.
{"formula": "CsPbBrCl2", "space_group": "P4/mbm", "property": "Bader charges", "method": {"name": "r²SCAN+rVV10, with Bader's analysis of the density", "program": "our DFT code", "known_error": "In our tests on over 100 crystals, our DFT code's and VASP's mean charges of an element differed by 0.01 e in the median, and by about 0.3 e at most, in perchlorates, where our DFT code's match a calculation with all the electrons."}, "notes": ["A Bader charge is not an oxidation state: in a salt it's usually smaller, and in an alloy it also counts how the atoms share the space.", "Our own script averages the atoms' charges, and gives any maximum of the density on a bond between two like atoms of a non-metal or metalloid to those atoms.", "The values leave out spin–orbit coupling.", "The remaining notes are on the crystal's structure and ground state.", "Without spin–orbit coupling, the gap in r²SCAN+rVV10 of a halide of Tl or Pb is typically about 10% too narrow.", "With spin–orbit coupling a gap in r²SCAN+rVV10 is usually too narrow, so it needn't be nearer the real one than the gap without."], "structure": {"cell": {"a": 7.732, "c": 5.985}, "sites": [["Cs", "2c", 0, 0.5, 0.5], ["Pb", "2a", 0, 0, 0], ["Br", "2b", 0, 0, 0.5], ["Cl", "4g", 0.178, 0.678, 0]], "relaxed_in": "r²SCAN+rVV10", "starting_structure": "a calculated one, made by putting other elements into a structure from the Materials Project or the Crystallography Open Database and relaxing it with the learned potential PET-OMat"}, "values": {"mean_charges_e": {"Cs": 0.88, "Pb": 1.28, "Br": -0.7, "Cl": -0.73}, "mean_basin_volumes_Å3": {"Cs": 41.0, "Pb": 23.8, "Br": 42.4, "Cl": 35.4}}, "ground_state": {"method": "r²SCAN+rVV10", "program": "our DFT code", "energy_above_hull_meV_per_atom": 11, "magnetic_order": "none"}, "run_times": {"this_property": ["Our DFT code, r²SCAN+rVV10 single point with Bader charges (10 atoms, 175 k-points): 27 s on 4 vCPUs (Intel Xeon)."]}}